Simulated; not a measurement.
{"material": "Al₀.₃₇₅Ga₀.₆₂₅As₀.₅P₀.₅/Ge on Ge(110)", "family": "junctions between semiconductors of different families", "design": {"substrate": "Ge", "face": "110", "first": "Al0.375Ga0.625As0.5P0.5", "second": "Ge"}, "junction": "Al₀.₃₇₅Ga₀.₆₂₅As₀.₅P₀.₅/Ge on Ge(110)", "substrate": "Ge", "face": "110", "method": "VASP. Each layer is strained to the substrate's lattice and relaxed in r²SCAN+rVV10. Its band edges are HSE06's, plus the shift that spin–orbit coupling gives the valence edge in r²SCAN. A superlattice of the two, relaxed in r²SCAN, lines them up. An alloy's conduction edge is the centre of its lowest unfolded valley. Its valence edge comes from the centre of its cell's three top levels, split again by the standard three-band formula, with its parents' calculated splitting under this strain and the cell's own strength of spin–orbit coupling.", "check_against_measurements": {"summary": "Against 14 measured junctions between families, the barrier for holes missed by 0.38 eV on average and by up to 0.75. Ten have germanium or its tin alloy as one side, six of them from one laboratory, and all ten steps came out too large in size. Only two join a III–V to a II–VI, and both came out about 0.2 eV too small. The other two, with silicon and copper chloride, came out 0.6 eV too small, and silicon-rich layers were left out of these rules after that was seen. Ten were measured on (001), where the offset depends on the interface's make-up, and all were calculated on (110). Barriers for electrons missed by 0.34 on average, their changes were no better than predicting none, and the gaps weren't scored.", "properties": {"barrier for holes": {"bar": "missed, with values 0.38 eV off on average against a bar of 0.34, though its error in a change is 0.17 where predicting no change has 0.49", "least_change_taken_as_resolved": "0.65 eV"}}, "failed": {"barrier for electrons": "an error in a change of 0.34 eV, against a bar of 0.17 and 0.33 for predicting no change"}}, "limits": "The atoms are at rest and the interfaces abrupt. Each layer is taken as coherent and uniform, whether or not it could be grown so. This method's gaps are mostly too small, by up to about 0.3 eV in cubic III–V compounds, 0.5 in cubic II–VI ones and 0.9 in ZnO, so it can close a narrow gap that is really open. Real interfaces between families mix and dope each other, which is left out. Against the centre of the top levels in cells of 256 atoms, in r²SCAN without spin–orbit coupling, an alloy's valence edge was mostly within 0.04 eV, but up to 0.12 too low in alloys of very unlike anions, whose highest, partly localised level lay up to 0.18 above it. The small cell also mixes the valleys, so the conduction edge can lie 0.3 eV above the cell's lowest level, and is then uncertain by about 0.1.", "definition": "A barrier is the step in energy that a carrier meets in passing from the first layer into the second, as the mean of the superlattice's two interfaces. For electrons it is the second layer's conduction edge less the first's, and for holes the first layer's valence edge less the second's.", "barriers_eV": {"HSE06": {"electrons": -0.252, "holes": -0.937}, "HSE06 with spin–orbit coupling": {"electrons": -0.252, "holes": -1.001}}, "alignment_as_calculated": "of type I, with both carriers in the second layer, though its smaller barrier is near enough to zero for the method's error to change the type", "first_layer": {"material": "Al0.375Ga0.625As0.5P0.5", "cell": "one special quasirandom structure of 32 atoms", "unstrained_a_by_Vegards_law_A": 5.551, "mean_strain_in_plane_percent": 1.78, "strain_along_growth_axis_percent": -0.93, "mean_tensile_stress_in_plane_GPa": 3.1, "mean_bond_lengths_A": {"Al–As": 2.461, "Al–P": 2.39, "Ga–As": 2.46, "Ga–P": 2.392}, "band_gap_eV": {"HSE06": 2.001, "HSE06 with spin–orbit coupling": 1.969}, "HSE06_valleys_above_conduction_edge_eV": {"X": [0.01, 0.01, 0.0], "Δ": [0.05, 0.05, 0.07], "L": [0.09, 0.09, 0.36, 0.34], "Γ": [0.16]}, "splitting_of_top_two_valence_bands_from_its_parents_under_this_strain_eV": 0.16, "small_cells_own_highest_level_above_the_valence_edge_eV": 0.021, "structure_before_relaxing": {"cell_A": [[7.99, 0.0, 0.0], [0.0, 11.3, 0.0], [0.0, 0.0, 7.767]], "symbols": ["Al", "As", "Al", "P", "Ga", "As", "Al", "P", "Ga", "P", "Ga", "P", "Ga", "As", "Ga", "As", "Ga", "P", "Ga", "P", "Al", "As", "Al", "As", "Al", "P", "Ga", "As", "Ga", "P", "Ga", "As"], "positions_A": [[0.0, 0.0, 0.971], [0.0, 1.412, 2.913], [1.998, 2.825, 2.913], [1.998, 4.238, 0.971], [0.0, 0.0, 4.855], [0.0, 1.412, 6.797], [1.998, 2.825, 6.797], [1.998, 4.238, 4.855], [0.0, 5.65, 0.971], [0.0, 7.062, 2.913], [1.998, 8.475, 2.913], [1.998, 9.888, 0.971], [0.0, 5.65, 4.855], [0.0, 7.062, 6.797], [1.998, 8.475, 6.797], [1.998, 9.888, 4.855], [3.995, 0.0, 0.971], [3.995, 1.412, 2.913], [5.993, 2.825, 2.913], [5.993, 4.238, 0.971], [3.995, 0.0, 4.855], [3.995, 1.412, 6.797], [5.993, 2.825, 6.797], [5.993, 4.238, 4.855], [3.995, 5.65, 0.971], [3.995, 7.062, 2.913], [5.993, 8.475, 2.913], [5.993, 9.888, 0.971], [3.995, 5.65, 4.855], [3.995, 7.062, 6.797], [5.993, 8.475, 6.797], [5.993, 9.888, 4.855]]}, "structure_after_relaxing": {"cell_A": [[7.99, 0.0, 0.0], [0.0, 11.3, 0.0], [0.0, 0.0, 7.777]], "symbols": ["Al", "As", "Al", "P", "Ga", "As", "Al", "P", "Ga", "P", "Ga", "P", "Ga", "As", "Ga", "As", "Ga", "P", "Ga", "P", "Al", "As", "Al", "As", "Al", "P", "Ga", "As", "Ga", "P", "Ga", "As"], "positions_A": [[0.052, -0.062, 0.975], [0.016, 1.446, 2.899], [2.044, 2.87, 2.913], [2.01, 4.275, 0.986], [-0.001, -0.014, 4.859], [0.018, 1.444, 6.825], [1.999, 2.912, 6.808], [2.015, 4.272, 4.846], [0.0, 5.603, 1.021], [0.015, 7.047, 2.901], [2.0, 8.414, 2.871], [2.012, 9.866, 0.988], [0.052, 5.643, 4.809], [0.011, 7.052, 6.817], [2.05, 8.46, 6.852], [2.014, 9.874, 4.845], [3.944, -0.015, 1.022], [3.977, 1.448, 2.901], [5.944, 2.821, 2.868], [5.98, 4.274, 0.986], [3.994, 0.038, 4.81], [3.981, 1.447, 6.819], [5.995, 2.859, 6.86], [5.979, 4.271, 4.851], [3.992, 5.642, 0.977], [3.982, 7.048, 2.902], [5.991, 8.369, 2.915], [5.979, 9.871, 0.987], [3.947, 5.691, 4.857], [3.98, 7.045, 6.82], [5.937, 8.416, 6.805], [5.974, 9.872, 4.845]]}}, "second_layer": {"material": "Ge", "cell": "four atoms", "unstrained_a_by_Vegards_law_A": 5.65, "mean_strain_in_plane_percent": 0.0, "strain_along_growth_axis_percent": -0.0, "mean_tensile_stress_in_plane_GPa": -0.1, "mean_bond_lengths_A": {"Ge–Ge": 2.447}, "band_gap_eV": {"HSE06": 0.812, "HSE06 with spin–orbit coupling": 0.716}, "HSE06_valleys_above_conduction_edge_eV": {"L": [-0.0, -0.0, 0.0, 0.0], "Γ": [0.09], "Δ": [0.24, 0.24, 0.24], "X": [0.44, 0.44, 0.44]}, "r2SCAN_splitting_of_top_two_valence_bands_eV": 0.0, "structure_before_relaxing": {"cell_A": [[3.995, 0.0, 0.0], [0.0, 5.65, 0.0], [0.0, 0.0, 3.995]], "symbols": ["Ge", "Ge", "Ge", "Ge"], "positions_A": [[0.0, 0.0, 0.999], [0.0, 1.412, 2.996], [1.998, 2.825, 2.996], [1.998, 4.238, 0.999]]}, "structure_after_relaxing": {"cell_A": [[3.995, 0.0, 0.0], [0.0, 5.65, 0.0], [0.0, 0.0, 3.995]], "symbols": ["Ge", "Ge", "Ge", "Ge"], "positions_A": [[0.0, 0.0, 0.999], [0.0, 1.412, 2.996], [1.998, 2.825, 2.996], [1.998, 4.238, 0.999]]}}, "superlattice_before_relaxing": {"cell_A": [[7.99, 0.0, 0.0], [0.0, 11.3, 0.0], [0.0, 0.0, 31.535]], "symbols": ["Al", "As", "Al", "P", "Ga", "As", "Al", "P", "Ga", "P", "Ga", "P", "Ga", "As", "Ga", "As", "Ga", "P", "Ga", "P", "Al", "As", "Al", "As", "Al", "P", "Ga", "As", "Ga", "P", "Ga", "As", "Al", "As", "Al", "P", "Ga", "As", "Al", "P", "Ga", "P", "Ga", "P", "Ga", "As", "Ga", "As", "Ga", "P", "Ga", "P", "Al", "As", "Al", "As", "Al", "P", "Ga", "As", "Ga", "P", "Ga", "As", "Ge", "Ge", "Ge", "Ge", "Ge", "Ge", "Ge", "Ge", "Ge", "Ge", "Ge", "Ge", "Ge", "Ge", "Ge", "Ge", "Ge", "Ge", "Ge", "Ge", "Ge", "Ge", "Ge", "Ge", "Ge", "Ge", "Ge", "Ge", "Ge", "Ge", "Ge", "Ge", "Ge", "Ge", "Ge", "Ge", "Ge", "Ge", "Ge", "Ge", "Ge", "Ge", "Ge", "Ge", "Ge", "Ge", "Ge", "Ge", "Ge", "Ge", "Ge", "Ge", "Ge", "Ge", "Ge", "Ge", "Ge", "Ge", "Ge", "Ge", "Ge", "Ge", "Ge", "Ge"], "positions_A": [[0.052, 11.238, 0.975], [0.016, 1.446, 2.899], [2.044, 2.87, 2.913], [2.01, 4.275, 0.986], [7.99, 11.286, 4.859], [0.018, 1.444, 6.825], [1.999, 2.912, 6.808], [2.015, 4.272, 4.846], [0.0, 5.603, 1.021], [0.015, 7.047, 2.901], [2.0, 8.414, 2.871], [2.012, 9.866, 0.988], [0.052, 5.643, 4.809], [0.011, 7.052, 6.817], [2.05, 8.46, 6.852], [2.014, 9.874, 4.845], [3.944, 11.285, 1.022], [3.977, 1.448, 2.901], [5.944, 2.821, 2.868], [5.98, 4.274, 0.986], [3.994, 0.038, 4.81], [3.981, 1.447, 6.819], [5.995, 2.859, 6.86], [5.979, 4.271, 4.851], [3.992, 5.642, 0.977], [3.982, 7.048, 2.902], [5.991, 8.369, 2.915], [5.979, 9.871, 0.987], [3.947, 5.691, 4.857], [3.98, 7.045, 6.82], [5.937, 8.416, 6.805], [5.974, 9.872, 4.845], [0.052, 11.238, 8.752], [0.016, 1.446, 10.676], [2.044, 2.87, 10.69], [2.01, 4.275, 8.763], [7.99, 11.286, 12.636], [0.018, 1.444, 14.603], [1.999, 2.912, 14.585], [2.015, 4.272, 12.624], [0.0, 5.603, 8.798], [0.015, 7.047, 10.678], [2.0, 8.414, 10.648], [2.012, 9.866, 8.766], [0.052, 5.643, 12.586], [0.011, 7.052, 14.594], [2.05, 8.46, 14.629], [2.014, 9.874, 12.623], [3.944, 11.285, 8.799], [3.977, 1.448, 10.679], [5.944, 2.821, 10.646], [5.98, 4.274, 8.764], [3.994, 0.038, 12.587], [3.981, 1.447, 14.596], [5.995, 2.859, 14.637], [5.979, 4.271, 12.629], [3.992, 5.642, 8.754], [3.982, 7.048, 10.68], [5.991, 8.369, 10.693], [5.979, 9.871, 8.764], [3.947, 5.691, 12.634], [3.98, 7.045, 14.597], [5.937, 8.416, 14.582], [5.974, 9.872, 12.622], [7.99, 0.0, 16.554], [7.99, 1.412, 18.551], [1.998, 2.825, 18.551], [1.998, 4.238, 16.554], [7.99, 0.0, 20.549], [7.99, 1.412, 22.546], [1.998, 2.825, 22.546], [1.998, 4.238, 20.549], [7.99, 0.0, 24.544], [7.99, 1.412, 26.542], [1.998, 2.825, 26.542], [1.998, 4.238, 24.544], [7.99, 0.0, 28.539], [7.99, 1.412, 30.537], [1.998, 2.825, 30.537], [1.998, 4.238, 28.539], [7.99, 5.65, 16.554], [7.99, 7.062, 18.551], [1.998, 8.475, 18.551], [1.998, 9.888, 16.554], [7.99, 5.65, 20.549], [7.99, 7.062, 22.546], [1.998, 8.475, 22.546], [1.998, 9.888, 20.549], [7.99, 5.65, 24.544], [7.99, 7.062, 26.542], [1.998, 8.475, 26.542], [1.998, 9.888, 24.544], [7.99, 5.65, 28.539], [7.99, 7.062, 30.537], [1.998, 8.475, 30.537], [1.998, 9.888, 28.539], [3.995, 0.0, 16.554], [3.995, 1.412, 18.551], [5.993, 2.825, 18.551], [5.993, 4.238, 16.554], [3.995, 0.0, 20.549], [3.995, 1.412, 22.546], [5.993, 2.825, 22.546], [5.993, 4.238, 20.549], [3.995, 0.0, 24.544], [3.995, 1.412, 26.542], [5.993, 2.825, 26.542], [5.993, 4.238, 24.544], [3.995, 0.0, 28.539], [3.995, 1.412, 30.537], [5.993, 2.825, 30.537], [5.993, 4.238, 28.539], [3.995, 5.65, 16.554], [3.995, 7.062, 18.551], [5.993, 8.475, 18.551], [5.993, 9.888, 16.554], [3.995, 5.65, 20.549], [3.995, 7.062, 22.546], [5.993, 8.475, 22.546], [5.993, 9.888, 20.549], [3.995, 5.65, 24.544], [3.995, 7.062, 26.542], [5.993, 8.475, 26.542], [5.993, 9.888, 24.544], [3.995, 5.65, 28.539], [3.995, 7.062, 30.537], [5.993, 8.475, 30.537], [5.993, 9.888, 28.539]]}, "superlattice_after_relaxing": {"cell_A": [[7.99, 0.0, 0.0], [0.0, 11.3, 0.0], [0.0, 0.0, 31.535]], "symbols": ["Al", "As", "Al", "P", "Ga", "As", "Al", "P", "Ga", "P", "Ga", "P", "Ga", "As", "Ga", "As", "Ga", "P", "Ga", "P", "Al", "As", "Al", "As", "Al", "P", "Ga", "As", "Ga", "P", "Ga", "As", "Al", "As", "Al", "P", "Ga", "As", "Al", "P", "Ga", "P", "Ga", "P", "Ga", "As", "Ga", "As", "Ga", "P", "Ga", "P", "Al", "As", "Al", "As", "Al", "P", "Ga", "As", "Ga", "P", "Ga", "As", "Ge", "Ge", "Ge", "Ge", "Ge", "Ge", "Ge", "Ge", "Ge", "Ge", "Ge", "Ge", "Ge", "Ge", "Ge", "Ge", "Ge", "Ge", "Ge", "Ge", "Ge", "Ge", "Ge", "Ge", "Ge", "Ge", "Ge", "Ge", "Ge", "Ge", "Ge", "Ge", "Ge", "Ge", "Ge", "Ge", "Ge", "Ge", "Ge", "Ge", "Ge", "Ge", "Ge", "Ge", "Ge", "Ge", "Ge", "Ge", "Ge", "Ge", "Ge", "Ge", "Ge", "Ge", "Ge", "Ge", "Ge", "Ge", "Ge", "Ge", "Ge", "Ge", "Ge", "Ge"], "positions_A": [[0.054, 11.186, 0.973], [0.017, 1.362, 2.914], [2.041, 2.777, 2.915], [1.997, 4.197, 0.999], [7.989, 11.199, 4.861], [0.017, 1.363, 6.822], [1.999, 2.827, 6.79], [2.014, 4.192, 4.837], [-0.002, 5.562, 0.978], [0.015, 6.952, 2.903], [1.998, 8.318, 2.855], [2.011, 9.809, 0.991], [0.051, 5.561, 4.81], [0.01, 6.974, 6.811], [2.049, 8.38, 6.831], [2.015, 9.791, 4.823], [3.94, 11.25, 0.988], [3.974, 1.365, 2.908], [5.946, 2.725, 2.857], [5.991, 4.192, 0.987], [3.993, -0.046, 4.805], [3.981, 1.365, 6.808], [5.994, 2.776, 6.835], [5.979, 4.19, 4.832], [3.993, 5.547, 1.009], [3.979, 6.953, 2.926], [5.992, 8.267, 2.9], [5.98, 9.824, 1.002], [3.946, 5.607, 4.872], [3.98, 6.968, 6.825], [5.936, 8.337, 6.788], [5.972, 9.789, 4.822], [0.052, 11.159, 8.747], [0.016, 1.365, 10.673], [2.044, 2.788, 10.653], [2.009, 4.194, 8.735], [7.989, 11.173, 12.616], [0.01, 1.375, 14.552], [2.0, 2.835, 14.522], [2.017, 4.193, 12.572], [-0.001, 5.521, 8.783], [0.014, 6.963, 10.665], [1.999, 8.328, 10.615], [2.011, 9.787, 8.74], [0.049, 5.555, 12.573], [0.007, 7.019, 14.554], [2.052, 8.414, 14.619], [2.017, 9.78, 12.58], [3.944, 11.202, 8.784], [3.976, 1.367, 10.662], [5.942, 2.737, 10.609], [5.979, 4.192, 8.732], [3.995, -0.069, 12.551], [3.987, 1.377, 14.537], [5.992, 2.791, 14.575], [5.977, 4.191, 12.576], [3.992, 5.558, 8.747], [3.981, 6.965, 10.668], [5.991, 8.283, 10.67], [5.981, 9.792, 8.747], [3.95, 5.608, 12.624], [3.987, 7.005, 14.568], [5.937, 8.398, 14.62], [5.972, 9.777, 12.598], [7.993, 0.017, 16.597], [7.99, 1.512, 18.547], [2.001, 2.93, 18.552], [2.001, 4.281, 16.514], [7.991, 0.097, 20.551], [7.992, 1.506, 22.552], [1.999, 2.919, 22.567], [1.997, 4.323, 20.562], [7.991, 0.089, 24.545], [7.99, 1.501, 26.54], [1.998, 2.912, 26.572], [1.999, 4.327, 24.57], [7.991, 0.115, 28.545], [7.998, 1.439, 30.599], [1.993, 2.88, 30.553], [2.0, 4.334, 28.572], [7.992, 5.681, 16.608], [7.99, 7.165, 18.557], [1.999, 8.576, 18.584], [2.007, 9.91, 16.544], [7.991, 5.739, 20.551], [7.992, 7.149, 22.553], [1.998, 8.564, 22.571], [1.998, 9.982, 20.578], [7.991, 5.74, 24.554], [7.99, 7.152, 26.551], [1.998, 8.566, 26.577], [1.998, 9.974, 24.572], [7.993, 5.747, 28.549], [7.993, 7.081, 30.593], [2.006, 8.511, 30.543], [1.993, 9.989, 28.578], [3.994, 0.033, 16.603], [3.997, 1.515, 18.557], [5.991, 2.934, 18.565], [5.99, 4.282, 16.528], [3.996, 0.094, 20.555], [3.995, 1.504, 22.556], [5.993, 2.917, 22.573], [5.995, 4.323, 20.572], [3.996, 0.089, 24.553], [3.996, 1.499, 26.552], [5.993, 2.914, 26.576], [5.992, 4.328, 24.574], [3.995, 0.103, 28.557], [3.987, 1.45, 30.599], [5.997, 2.866, 30.559], [5.991, 4.332, 28.58], [3.994, 5.709, 16.56], [3.997, 7.167, 18.539], [5.993, 8.58, 18.581], [5.985, 9.907, 16.536], [3.996, 5.736, 20.535], [3.995, 7.149, 22.541], [5.993, 8.563, 22.564], [5.994, 9.983, 20.576], [3.996, 5.742, 24.547], [3.997, 7.152, 26.546], [5.994, 8.568, 26.561], [5.993, 9.976, 24.561], [3.993, 5.752, 28.547], [3.992, 7.071, 30.599], [5.984, 8.484, 30.492], [5.997, 9.988, 28.558]]}, "run_times": ["r²SCAN+rVV10 relaxation of a strained layer in VASP, 2 runs (4 to 32 atoms): 65 to 1,392 s each on 16 vCPUs (AMD EPYC, Intel Xeon).", "r²SCAN and HSE06 levels of a strained layer in VASP, 2 runs (4 to 32 atoms): 246 to 1,370 s each on 16 vCPUs (AMD EPYC, Intel Xeon).", "r²SCAN levels of a strained layer, without and with spin–orbit coupling, in VASP, 2 runs (4 to 32 atoms): 62 to 370 s each on 16 vCPUs (AMD EPYC, Intel Xeon).", "r²SCAN relaxation of the superlattice in VASP (128 atoms): 2,706 s on 60 vCPUs (AMD EPYC)."]}